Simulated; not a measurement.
{"formula": "K2LaBr5", "space_group": "Pnma", "property": "relaxed structure and formation energy", "method": {"name": "r²SCAN+rVV10", "program": "dft"}, "notes": ["A learned potential took the relaxation's first steps, and DFT finished it. No distortion of lower symmetry was looked for, except any that an order of spins or orbitals brings, so the crystal may be unstable against one.", "The hull is built from a list of measured and predicted phases of these elements, in the same method. Most of those were relaxed by a learned potential and then loosely by DFT, which in a few left the potential's cell as it was.", "A label such as Br1 counts that element's sites, in the structure's order.", "The formation energy is relative to bcc K, double hcp La and solid Br₂.", "Our list of phases has no other structure of this formula, so none was compared.", "The relaxed crystal is itself among the listed phases, one from the Materials Project.", "The gap of a halide in r²SCAN+rVV10 is typically 25 to 35% too narrow, by our tests."], "values": {"formation_energy_eV_per_atom": -2.177, "energy_above_hull_meV_per_atom": 0, "cohesive_energy_eV_per_atom": 3.86, "band_gap_eV": 4.08, "gap_is_direct": true, "least_direct_gap_eV": 4.08, "density_g_per_cm3": 4.02, "volume_Å3_per_atom": 31.86, "magnetic_order": "none", "dimensions_of_bonding": 3, "is_polar": false, "nearest_neighbours_Å": {"La–Br": 2.97, "K–Br": 3.3}, "neighbours": {"K": "9 Br (8 at 3.30 to 3.46 and 1 at 4.06 Å)", "La": "7 Br (1 at 2.97, 4 at 3.00 and 2 at 3.06 Å)", "Br1": "1 La at 3.00 Å and 4 K (2 at 3.30 and 2 at 3.32 Å)", "Br2": "1 La at 2.97 Å and 4 K (2 at 3.41 and 2 at 3.45 Å)", "Br3": "1 La at 3.00 Å and 4 K (2 at 3.30 and 2 at 3.35 Å)", "Br4": "2 La at 3.00 and 3.06 Å (105° apart) and 3 K (1 at 3.43, 1 at 3.46 and 1 at 4.06 Å)"}, "lowest_mixture_of_other_formulas": [{"formula": "KBr", "space_group": "Fm-3m", "share_of_atoms": 0.5, "formation_energy_eV_per_atom": -1.979, "structure_is_from": "the Materials Project"}, {"formula": "LaBr3", "space_group": "P6_3/m", "share_of_atoms": 0.5, "formation_energy_eV_per_atom": -2.301, "structure_is_from": "the Materials Project"}], "energy_above_that_mixture_meV_per_atom": -37}, "measured": ["Measured on K2LaBr5 (Pnma): density 3.9 g/cm³ (single crystal, Ce-doped)."], "structure": {"cell": {"a": 13.189, "b": 9.238, "c": 8.367}, "sites": [["K", "8d", 0.1721, 0.0058, 0.0548], ["La", "4c", 0.0078, 0.25, 0.5814], ["Br", "4c", 0.0045, 0.25, 0.9403], ["Br", "4c", 0.186, 0.25, 0.3655], ["Br", "4c", 0.2871, 0.25, 0.8312], ["Br", "8d", 0.0804, 0.5465, 0.672]], "relaxed_in": "r²SCAN+rVV10", "before_relaxation": {"source": "a calculated one from the Materials Project", "space_group": "Pnma", "cell": {"a": 13.439, "b": 9.294, "c": 8.498}, "sites": [["K", "8d", 0.1721, 0.0044, 0.0517], ["La", "4c", 0.0067, 0.25, 0.5791], ["Br", "4c", 0.0066, 0.25, 0.9336], ["Br", "4c", 0.1832, 0.25, 0.3678], ["Br", "4c", 0.2907, 0.25, 0.8318], ["Br", "8d", 0.0803, 0.5453, 0.6681]]}}, "notes_on_the_results": {"notes": ["Through its 7 Br, La shares edges with 2 La. That count leaves out K.", "No moments survive from a start with parallel spins.", "The band gap is direct, at Γ."], "on_the_method": {"known_error": "On compounds with a large volume per atom in our tests, it missed measured formation enthalpies by 0.06 eV per atom and volumes by 1.7% on average. Its competing phases and elements may have used any of our builds. Put on one zero, their energies agreed within 0.13 meV per atom in nine of ten, but about one magnetic run in fifty ended in another state."}}, "run_times": {"relaxation_and_ground_state": ["The learned potential PET-MAD, first guess at the structure, which DFT may not use (32 atoms): 10 s on 4 vCPUs (Intel Xeon).", "r²SCAN+rVV10 single point, 2 runs (32 atoms): 20 s (12 k-points, spin-polarised) and 21 s (36 k-points) on 16 vCPUs (Intel Xeon).", "r²SCAN+rVV10 relaxation (32 atoms, 12 k-points, 5 steps): 13 s on 16 vCPUs (Intel Xeon).", "r²SCAN+rVV10 single point with band energies, 2 runs (32 atoms, 12 k-points): 9 s (bands at 4 k-points) and 53 s (bands at 47 k-points) on 16 vCPUs (Intel Xeon).", "Together these used 32 vCPU-minutes."]}}